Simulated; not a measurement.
{"formula": "MgRh2Ge", "space_group": "P4/mmm", "property": "relaxed structure and formation energy", "method": {"name": "r²SCAN", "program": "dft", "known_error": "On alloys and other crystals with few anions or none in our tests, it missed measured formation enthalpies by 0.05 eV per atom and volumes by 1.5% on average. Its competing phases and elements may have used any of our builds. Put on one zero, their energies agreed within 0.13 meV per atom in nine of ten, but about one magnetic run in fifty ended in another state."}, "notes": ["A learned potential took the relaxation's first steps, and DFT finished it. No distortion of lower symmetry was looked for, except any that an order of spins or orbitals brings, so the crystal may be unstable against one.", "The hull is built from a list of measured and predicted phases of these elements, in the same method. Most of those were relaxed by a learned potential and then loosely by DFT, which in a few left the potential's cell as it was.", "In our tests the cohesive energies of 22 transition metals missed by 0.4 eV per atom on average, and a compound carries its elements' errors in proportion.", "The states at the Fermi level are averaged over about 0.1 eV.", "The formation energy is relative to hcp Mg, fcc Rh and diamond Ge."], "values": {"formation_energy_eV_per_atom": -0.618, "energy_above_hull_meV_per_atom": 21, "cohesive_energy_eV_per_atom": 4.74, "band_gap_eV": 0.0, "states_at_fermi_level_per_eV_per_atom": 0.41, "unenhanced_sommerfeld_coefficient_mJ_per_K2_per_mol_of_atoms": 0.96, "density_g_per_cm3": 9.03, "volume_Å3_per_atom": 13.91, "magnetic_order": "none", "dimensions_of_bonding": 3, "is_polar": false, "nearest_neighbours_Å": {"Mg–Rh": 2.63, "Rh–Ge": 2.63}, "neighbours": {"Mg": "8 Rh at 2.63 Å and 4 Ge at 2.98 Å", "Rh": "4 Mg at 2.63 Å, 4 Ge at 2.63 Å and 6 Rh (4 at 2.98 and 2 at 3.13 Å)", "Ge": "8 Rh at 2.63 Å and 4 Mg at 2.98 Å"}, "shortest_distances_of_other_pairs_Å": {"Mg–Mg": 3.13, "Ge–Ge": 3.13}, "lowest_mixture_of_other_formulas": [{"formula": "Mg2Rh3Ge", "space_group": "P-3m1", "share_of_atoms": 0.75, "formation_energy_eV_per_atom": -0.659, "structure_is_from": "OQMD"}, {"formula": "RhGe", "space_group": "Pnma", "share_of_atoms": 0.25, "formation_energy_eV_per_atom": -0.558, "structure_is_from": "the Materials Project"}], "energy_above_that_mixture_meV_per_atom": 16}, "structure": {"cell": {"a": 4.215, "c": 3.132}, "sites": [["Mg", "1a", 0, 0, 0], ["Rh", "2e", 0, 0.5, 0.5], ["Ge", "1c", 0.5, 0.5, 0]], "relaxed_in": "r²SCAN", "before_relaxation": {"source": "a calculated one from the Open Quantum Materials Database", "space_group": "P4/mmm", "cell": {"a": 4.254, "c": 3.174}, "sites": [["Mg", "1a", 0, 0, 0], ["Rh", "2e", 0, 0.5, 0.5], ["Ge", "1c", 0.5, 0.5, 0]]}}, "notes_on_the_results": {"notes": ["The crystal lies 21 meV per atom above another structure of this formula, one from the Materials Project in space group Fm-3m. That structure has a formation energy of −0.639 eV per atom and 13.9 Å³ per atom, and is listed with 4 atoms in its primitive cell. On its own mesh of k-points, that structure's gap is zero in r²SCAN.", "No lower state came from starting with parallel spins."]}, "run_times": {"relaxation_and_ground_state": ["The learned potential PET-MAD, first guess at the structure, which DFT may not use (4 atoms): 13 s on 4 vCPUs (AMD EPYC).", "r²SCAN single point, 4 runs (4 atoms): from 7 s (160 k-points, spin-polarised) to 9 s (588 k-points, spin-polarised, light settings) on 4 vCPUs (AMD EPYC), summing to 31 s.", "r²SCAN relaxation (4 atoms, 648 k-points, 7 steps): 15 s on 4 vCPUs (AMD EPYC).", "r²SCAN relaxation (4 atoms, 3,630 k-points, 6 steps): 11 s on 16 vCPUs (AMD EPYC).", "r²SCAN single point with band energies (4 atoms, 784 k-points, bands at 354 k-points): 11 s on 4 vCPUs (AMD EPYC).", "Together these used 7.6 vCPU-minutes."]}}